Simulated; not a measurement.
{"molecule": "GaBr3(py)", "what": "The cross section and rate for the ionisation of tribromo(pyridine)gallium by electrons, with its polarisability, in the gas", "formula": "C5H5Br3GaN", "ligands": {"py": "pyridine"}, "about": "Each species is calculated as one molecule in vacuum, in its lowest form found. Molecules are chosen to fill series, and some have never been made.", "series": ["The ions of MBr3(py), in the gas", "The ions of Ga(py)X3, in the gas", "The ions of GaBr3L (L neutral), in the gas"], "method": {"structure": "The lowest form found of the neutral, a singlet, from starts that the learned potential OrbMol-v2 proposed. It was relaxed in ωB97X-D3(BJ), in PySCF.", "cross_section": "The binary-encounter-Bethe (BEB) model of Kim and Rudd (Phys. Rev. A 50, 3954), a formula with no fitted constant, on the binding and kinetic energies of Hartree–Fock orbitals from PySCF 2.15.1. Those are in def2-TZVP. The level with the largest share (88%) of the orbital that ωB97X-D3(BJ)'s ion lacks is moved to ωB97M-V's vertical ionisation energy, as is any that lies above that, and the others keep Hartree–Fock's energies, which are often too deep. The rates depend strongly on those levels, so they're rougher than the peak. It's the total over all the ions that a collision gives, but leaves out excitation followed by autoionisation. Orbitals of like energies are listed together. Atoms beyond Ne have that basis uncontracted, and SBKJC core potentials, after Huo and Kim (Chem. Phys. Lett. 319, 576). Ionisation from those cores is left out.", "on_G₀W₀'s_levels": "The same sum, on ωB97X-D3(BJ)'s orbitals in that basis, with their binding energies from PySCF's G₀W₀ (density-fitted, by analytic continuation), and with no level moved. Each estimates a band of the photoelectron spectrum, without spin–orbit coupling, though beyond about 20 eV a real band often breaks up into satellites. Levels that DFT puts deeper than 40 eV only keep DFT's energies, and are marked so. A level's make-up is Löwdin's, in the free atoms' orbitals.", "dipole_and_polarisability": "ωB97M-V without its VV10 term, in PySCF, with all electrons in x2c-TZVPPall and diffuse functions. The polarisability is the electronic part alone, from the dipole in small static fields."}, "checks_against_measurements": ["On 13 measured peak cross sections of main-group molecules (etchants, CO2 and halides of Si, Ga, Ge and Sn), BEB on Hartree–Fock's levels is off by a mean of 1.54 Å² (20.6%), and it misses the limits that were set beforehand (20% in values, 50% in their differences, and 85% of those with the right sign). Its mean signed error is -9.8%, and its largest is 3.71 Å². Its differences between related molecules are 38% off, and 10 of the 11 that are clearly not zero have the right sign. On those 13, BEB on G₀W₀'s levels is off by 22.7%, and misses the limits too. On 7 more (alcohols, oxides of nitrogen and C2H2), which are too few to judge, the two are off by 12.5% and 20.6%, or 16.1% and 19.5% with a rough value for SiMe4.", "The rates, and the cross sections away from the peak, aren't checked.", "On 240 measured photoelectron bands up to 20 eV, of 50 small closed-shell molecules with no metal (matched in order), G₀W₀ is off by a mean of 0.24 eV (1.6%) and at most 1.0 eV, which passes the limit of 3% that was set beforehand. On 58 measured first bands of closed shells, many with heavy atoms, G₀W₀ is off by a mean of 0.15 eV (1.3%) and at most 0.5 eV, which passes the limit of 3% that was set beforehand. Radicals' aren't checked.", "On 16 measured polarisabilities (of hydrides, halides, three metallocenes and OsO4), ωB97M-V is off by a mean of 0.31 Å³ (3.6%), which passes the limit of 6% that was set beforehand, as do its trends. It had no case like this one, so this counts as unchecked."], "vertical_ionisation_energy_eV": {"ωB97M-V": 9.76, "PBE0-D3(BJ)": 9.29, "r²SCAN-D4": 9.05, "B2GP-PLYP-D3(BJ)": 9.75}, "Hartree–Fock_orbitals_[binding_eV,kinetic_eV,electrons]": [[10.5, 18.8, 2, "moved to the ionisation energy"], [10.7, 20.9, 4], [10.8, 24.8, 2], [11.0, 20.1, 2], [11.1, 23.9, 2], [11.3, 20.4, 2], [12.0, 26.7, 2], [12.5, 19.8, 2], [12.7, 23.6, 2], [13.7, 36.4, 2], [15.6, 30.2, 2], [15.7, 38.1, 2], [16.8, 30.3, 2], [18.0, 34.1, 4], [19.1, 35.8, 2], [19.7, 42.4, 2], [21.4, 28.5, 2], [25.0, 43.0, 4], [27.1, 20.4, 4], [27.7, 16.4, 2], [29.8, 44.5, 2], [31.1, 48.3, 2], [33.3, 346.2, 10], [36.5, 53.7, 2], [124.4, 166.7, 6], [180.3, 88.5, 2], [307.9, 435.9, 10], [426.0, 601.9, 2]], "BEB_cross_section_Å²": {"10 eV": 0.0427, "12 eV": 1.27, "15 eV": 4.93, "20 eV": 10.6, "30 eV": 18.3, "50 eV": 24.4, "70 eV": 25.4, "100 eV": 24.4, "200 eV": 19.1, "500 eV": 11.2, "1000 eV": 6.84}, "its_peak": {"eV": 70, "Å²": 25.4}, "BEB_rate_coefficient_for_Maxwellian_electrons_m³_per_s": {"kT = 2 eV": {"value": 7.4e-16, "with_the_methods'_highest_and_lowest_ionisation_energies": [7.4e-16, 8.5e-16]}, "kT = 3 eV": {"value": 6.1e-15, "with_the_methods'_highest_and_lowest_ionisation_energies": [6.1e-15, 6.6e-15]}, "kT = 5 eV": {"value": 3.8e-14, "with_the_methods'_highest_and_lowest_ionisation_energies": [3.8e-14, 4e-14]}, "kT = 10 eV": {"value": 1.9e-13, "with_the_methods'_highest_and_lowest_ionisation_energies": [1.9e-13, 1.9e-13]}}, "on_G₀W₀'s_levels": {"G₀W₀_levels_[binding_eV,kinetic_eV,electrons,make-up]": [[10.0, 19.8, 4, "99% Br 4p"], [10.3, 21.9, 6, "96% Br 4p"], [10.6, 22.4, 2, "89% Br 4p"], [11.0, 30.5, 2, "94% C 2p"], [11.4, 24.2, 2, "67% Br 4p"], [11.7, 20.7, 2, "82% Br 4p"], [12.2, 29.9, 2, "57% C 2p"], [12.4, 41.2, 2, "28% N 2p, 26% Br 4p"], [14.4, 29.5, 2, "35% C 2p, 30% Br 4p"], [14.4, 38.9, 2, "62% C 2p, 29% H 1s"], [15.3, 31.7, 2, "57% C 2p, 37% N 2p"], [16.3, 34.0, 4, "52% C 2p"], [17.4, 36.5, 2, "39% C 2p, 38% H 1s"], [17.7, 42.8, 2, "74% C 2p"], [19.3, 29.4, 2, "48% C 2p, 22% H 1s"], [22.0, 44.9, 4, "42% C 2p, 29% C 2s"], [23.1, 47.3, 4, "78% Br 4s"], [23.6, 38.7, 2, "77% Br 4s"], [25.8, 99.1, 2, "49% C 2s"], [26.7, 309.2, 8, "87% Ga 3d"], [26.7, 353.5, 2, "100% Ga 3d"], [26.8, 65.6, 2, "51% C 2s, 24% C 2p"], [30.9, 51.3, 2, "39% N 2s, 31% C 2s"], [106.2, 165.6, 6, "100% Ga 3p", "DFT's"], [157.1, 87.9, 2, "99% Ga 3s", "DFT's"], [281.8, 435.4, 10, "99% C 1s", "DFT's"], [394.7, 601.3, 2, "100% N 1s", "DFT's"]], "BEB_cross_section_Å²": {"10 eV": 0.0194, "12 eV": 1.92, "15 eV": 6.08, "20 eV": 12.5, "30 eV": 21.0, "50 eV": 27.3, "70 eV": 28.2, "100 eV": 27.0, "200 eV": 21.1, "500 eV": 12.4, "1000 eV": 7.56}, "its_peak": {"eV": 68, "Å²": 28.2}, "BEB_rate_coefficient_for_Maxwellian_electrons_m³_per_s": {"kT = 2 eV": 9.8e-16, "kT = 3 eV": 7.6e-15, "kT = 5 eV": 4.6e-14, "kT = 10 eV": 2.2e-13}, "agreement": "Its first level, at 9.89 eV, is within 1% of ωB97M-V's vertical ionisation energy without its spin–orbit shift. Its peak is 11% above that on Hartree–Fock's levels, and its rate at kT = 3 eV is 25% above theirs."}, "in_ωB97M-V": {"dipole_moment_D": 8.67, "mean_polarisability_Å³": 23.3}, "atoms_in_ωB97X-D3(BJ)_Å": "Ga 0.000 0.000 0.000; Br 0.519 -2.159 -0.593; Br -2.228 0.556 -0.082; Br 1.462 1.577 -0.812; C -0.463 0.238 2.937; C -0.130 0.223 4.287; C 1.188 -0.048 4.650; C 2.132 -0.293 3.652; C 1.724 -0.260 2.327; N 0.453 0.001 1.990; H -1.475 0.444 2.583; H -0.900 0.421 5.035; H 1.479 -0.067 5.704; H 3.175 -0.509 3.893; H 2.415 -0.444 1.500", "run_times": ["ωB97X-D3(BJ) relaxations of a neutral species, with its vibrations, and its single points in four functionals and with spin–orbit coupling, and its ions at that structure, its Hartree–Fock orbitals and its dipole in small fields, in PySCF (15 atoms): 1,688 s on 16 vCPUs (AMD EPYC).", "ωB97X-D3(BJ) single points of a neutral and its cation, with the neutral's Hartree–Fock orbitals and G0W0 levels, in PySCF (15 atoms): 585 s on 16 vCPUs (Intel Xeon)."]}